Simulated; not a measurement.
{"subject": "Diffusion of one Ti adatom on Cu(100) under 1.5% of biaxial tension", "series": ["Adatoms on Cu(100) under 1.5% of biaxial tension, in which the adatom changes", "Ti adatoms on Cu(100), under strain, in which the biaxial strain changes"], "substrate": "The cell has Cu₈₀ and one adatom, in 10.22 × 10.22 Å at 90°, and is 22.6 Å high. It was cut from the fcc crystal (a = 3.561 Å in r²SCAN+rVV10), with close-packed rows along x, and its lowest 32 atoms are held. The clean slab was relaxed in each semilocal method, also from one random shake, which found nothing lower by over 0.02 eV. No other reconstruction was tried, whatever the real face does.", "method": {"r²SCAN+rVV10": "Plane-wave PAW in the DFT code, with a cutoff of 450 eV (the middle of a smooth one), 3 × 3 k-points centred on Γ, Gaussian smearing of 0.15 eV extrapolated to zero, and a dipole correction. Spin is collinear, with a free moment. Each site and saddle is converged to 0.03 eV/Å on DFT's own forces, and each saddle's DFT curvature along its path is negative or nearly zero, unless a doubt says otherwise. Forces had an SCF tolerance of 1e-6 eV an atom, which is looser than the default. Each energy had the default, and the program's search for lower electronic states.", "PBEsol": "Converged in the same way at its own lattice constant (+0.1%), with a cutoff of 420 eV. Its points began at r²SCAN+rVV10's, and it had no search of its own for other sites or paths.", "RPBE": "Converged in the same way at its own lattice constant (+3.2%), with a cutoff of 420 eV. Its points began at r²SCAN+rVV10's, and it had no search of its own for other sites or paths.", "search": "The learned potential PET-MAD-S v1.6.0 and then PET-OMat-S v1.0.0, corrected to this case's 29 r²SCAN+rVV10 points, proposed the structures. From 5 unlike places it found 1 site and traced 1 path between sites, and 2 exchanges with one surface atom, of which DFT followed the lowest if it came within about 0.6 eV of the hops. Every energy here is DFT's, but which sites a saddle joins, and the stability of each point in other directions, rest on that corrected potential.", "left_out": "The energies have no zero-point or thermal part, and no spin–orbit coupling. The cell is neutral, and the surface has no defects but those named."}, "known_errors": ["No measurement on a strained, capped, alloyed or partly covered metal was compared. Against 87 measured barriers on flat faces, mostly of metals, r²SCAN+rVV10's median error is 26% (0.08 eV), more often too high than too low, which misses our mark of 20%. Between cases that share an adatom or a substrate and differ by over 0.1 eV, it has the right order in 169 of 186 pairs, with a mean error of 47% of the mean difference. The measurements have errors too, and those of different laboratories sometimes differ severalfold. On the 67 that all three have, the median errors are 25% in r²SCAN+rVV10, 26% in PBEsol and 19% in RPBE.", "Against 26 measured adsorption energies of metal atoms, nearly all on metals, r²SCAN+rVV10's median error is 26% (0.53 eV; always guessing the measured median gives 15%), and it binds too strongly in 21. That misses our mark of 10%.", "A harder search from other starts, begun on another potential, was made for 24 random cases of this sort. It changed none of 31 barriers by over 0.03 eV, and 2 more had a value in only one of the searches. Rearranged structures are only met by chance, and it met one over 0.1 eV below the usual search's lowest in 1 of those cases. In one its lowest site was 1.6 eV (20%) higher.", "In 15 random cases on flat metals, two more layers with a finer k-mesh and more vacuum changed barriers by a mean of 0.01 eV (2% of their mean size) and at most 0.03 eV, and adsorption energies by a mean of 0.04 eV (1% or less of their mean size) and at most 0.14 eV. In 1 case the larger cell gave no barrier. In one more the two cells' lowest sites were unlike structures, 2.8 eV apart.", "In 11 random cases on flat metals, a wider cell changed barriers by a mean of 0.01 eV (3% of their mean size) and at most 0.07 eV, and adsorption energies by a mean of 0.04 eV (1% of their mean size) and at most 0.11 eV. In one more the two cells' lowest sites were unlike structures, 1.1 eV apart."], "meanings": "An adsorption energy is from the clean slab and the free atom, and is negative where the atom binds. A barrier for hopping is the highest saddle on the lowest route that was found from the adatom's lowest site to a copy of it, less that site's energy. A structure counts as rearranged, and not as a site, if an atom of the slab has left its place, or if the adatom lies over 2 Å below where it would touch the slab from above (by covalent radii). In an exchange the adatom takes a surface atom's place, and that atom becomes the adatom. Its barrier also counts from the lowest site.", "energies_eV": {"barrier for hopping, in the easiest direction": {"r²SCAN+rVV10": 0.396, "PBEsol": 0.566, "RPBE": 0.457}, "barrier for exchange with a surface atom": {"r²SCAN+rVV10": 0.697, "PBEsol": 0.577, "RPBE": 0.453}, "adsorption energy": {"r²SCAN+rVV10": -3.485, "PBEsol": -4.177, "RPBE": -3.12}}, "agreement_between_methods": ["The barrier for hopping spans 0.170 eV among these 3 methods, or 36% of their mean size.", "The adsorption energy spans 1.057 eV among these 3 methods, or 29% of their mean size.", "Of the easiest hop and exchange, the easiest hop is lower in r²SCAN+rVV10, while the two lie within 0.02 eV in PBEsol and RPBE.", "They agree on the sign of each energy that more than one of them gives."], "rates_per_second": {"about": "At 25, 100, 250 and 400 °C, for crossing one copy of that saddle from the site that its barrier counts from, by transition-state theory with no tunnelling or recrossing. Every method takes r²SCAN+rVV10's prefactors, which treat the adatom alone, on a held slab, as a quantum harmonic oscillator. The prefactors haven't been checked against measurements, and an error of 0.1 eV in a barrier changes a rate 49-fold at 25 °C and 5.6-fold at 400 °C.", "hopping, in the easiest direction": {"prefactor": "3.5e12, 3.5e12, 3.5e12, 3.4e12 (from vibrations of 3.8, 3.8 and 5.4 THz at the site, and 3.8 and 6.0 THz across the saddle)", "r²SCAN+rVV10": "7.0e5, 1.6e7, 5.3e8, 3.7e9", "PBEsol": "9.4e2, 7.8e4, 1.2e7, 2.0e8", "RPBE": "6.5e4, 2.3e6, 1.4e8, 1.3e9", "fastest_over_slowest": "7.5e2, 2.0e2, 43, 19"}, "exchange with a surface atom": {"prefactor": "3.5e12, 3.5e12, 3.5e12, 3.4e12 (assumed to be that for hopping in the easiest direction, so these rates may be tenfold off or more)", "r²SCAN+rVV10": "5.7e0, 1.3e3, 6.7e5, 2.1e7", "PBEsol": "6.1e2, 5.6e4, 9.5e6, 1.6e8", "RPBE": "7.6e4, 2.6e6, 1.5e8, 1.4e9", "fastest_over_slowest": "1.3e4, 2.0e3, 2.2e2, 67"}}, "routes_in_r²SCAN+rVV10": {"barrier for hopping, in the easiest direction": "Routes of this height span the whole plane. On the corrected potential one of them has 1 move, of 2.6 Å, and advances by (0.0, -2.6) Å.", "barrier for exchange with a surface atom": "On the corrected potential the Cu atom that is pushed out ends 3.9 Å from where the adatom was."}, "sites_and_saddles_in_r²SCAN+rVV10": {"lowest site": {"place": "a fourfold hollow", "nearest_neighbours_A": "2 Cu at 2.51, 2 Cu at 2.53", "height_over_the_clean_slab's_outermost_atom_A": 1.71, "most_displaced_atom_of_the_slab": "Cu, by 0.07 Å", "adatom's_Bader_charge_e": 0.96, "adatom's_Hirshfeld_moment_muB": 1.83, "cell's_moment_muB": 2.12, "change_in_the_work_function_eV": -0.78, "atoms_around_the_adatom_A": "Ti 0.00 0.00 0.00; Cu 1.30 1.30 -1.71; Cu -1.30 -1.30 -1.71; Cu -1.33 1.32 -1.70; Cu 1.32 -1.33 -1.70; Cu 0.00 0.00 -3.39"}, "saddle of the hop": {"energy_over_the_lowest_site_eV": 0.396, "place": "a bridge", "nearest_neighbours_A": "2 Cu at 2.37", "height_over_the_clean_slab's_outermost_atom_A": 1.79, "most_displaced_atom_of_the_slab": "Cu, by 0.18 Å", "adatom's_Bader_charge_e": 0.93, "adatom's_Hirshfeld_moment_muB": 1.92, "cell's_moment_muB": 2.18, "change_in_the_work_function_eV": -0.81, "adatom's_rough_share_of_the_motion_along_the_path": 0.97, "atoms_around_the_adatom_A": "Ti 0.00 0.00 0.00; Cu 0.00 1.39 -1.92; Cu 0.00 -1.40 -1.92; Cu 2.48 1.26 -1.72; Cu -2.49 1.26 -1.72; Cu 2.49 -1.27 -1.72; Cu -2.49 -1.27 -1.73; Cu 1.29 -0.01 -3.51; Cu -1.29 -0.01 -3.51"}, "saddle of the exchange": {"energy_over_the_lowest_site_eV": 0.697, "nearest_neighbours_A": "2 Cu at 2.41, 1 Cu at 2.42, 1 Cu at 2.63, 1 Cu at 2.78", "height_over_the_clean_slab's_outermost_atom_A": 1.14, "most_displaced_atom_of_the_slab": "Cu, by 1.37 Å, with its neighbours 2 Cu at 2.27, 1 Ti at 2.42, 1 Cu at 2.45, 1 Cu at 2.51 Å", "adatom's_Bader_charge_e": 1.11, "adatom's_Hirshfeld_moment_muB": 1.48, "cell's_moment_muB": 1.84, "change_in_the_work_function_eV": -0.35, "adatom's_rough_share_of_the_motion_along_the_path": 0.3, "atoms_around_the_adatom_A": "Ti 0.00 0.00 0.00; Cu -0.95 1.89 -1.17; Cu 1.89 -0.95 -1.17; Cu -1.68 -1.69 -0.41; Cu 1.69 1.69 -1.11; Cu 0.38 0.38 -2.72; Cu 0.39 -2.12 -2.74; Cu -2.12 0.39 -2.74; Cu -3.62 -0.73 -1.11; Cu -0.73 -3.62 -1.11; Cu -3.43 1.74 -1.14; Cu 1.75 -3.43 -1.14; Cu -2.13 -2.13 -2.78; Cu 0.43 2.97 -2.86; Cu 2.97 0.43 -2.86"}, "end of the exchange": {"nearest_neighbours_A": "1 Cu at 2.51, 2 Cu at 2.59, 1 Cu at 2.61, 2 Cu at 2.66, 2 Cu at 2.70, 1 Cu at 2.76", "height_over_the_clean_slab's_outermost_atom_A": 0.3, "most_displaced_atom_of_the_slab": "Cu, by 2.59 Å, with its neighbours 1 Cu at 2.36, 2 Cu at 2.43, 1 Ti at 2.51 Å", "place": "in the place of the atom that it pushed out", "adatom's_Bader_charge_e": 1.29, "adatom's_Hirshfeld_moment_muB": 1.17, "cell's_moment_muB": 1.62, "change_in_the_work_function_eV": -0.17, "atoms_around_the_adatom_A": "Ti 0.00 0.00 0.00; Cu -1.50 -1.50 1.34; Cu -0.09 2.57 -0.32; Cu 2.57 -0.09 -0.32; Cu 1.19 1.19 -2.00; Cu -1.35 1.18 -1.97; Cu 1.18 -1.35 -1.97; Cu -2.68 -0.10 -0.25; Cu -0.10 -2.69 -0.25; Cu -1.35 -1.35 -1.99; Cu 2.44 2.44 -0.29; Cu -2.61 2.44 -0.29; Cu 2.44 -2.61 -0.29; Cu -0.08 -0.08 -3.74; Cu -2.69 -2.69 -0.32"}}, "clean_surface": {"work_function_eV": {"r²SCAN+rVV10": 4.57, "PBEsol": 4.61, "RPBE": 4.29}, "top_layer's_d_band_centre_from_the_Fermi_level_eV": {"r²SCAN+rVV10": {"Cu": -2.47}}}, "free_atom": {"moment_muB": {"r²SCAN+rVV10": 4.0, "PBEsol": 4.0, "RPBE": 3.7}, "note": "Each is that method's lowest state, while the real atom has 2 unpaired electrons (by ASE's table)."}, "run_times": ["r²SCAN+rVV10 relaxation of a bulk metal in the DFT code (1 atoms): 8 s on 8 vCPUs (AMD EPYC).", "r²SCAN+rVV10 relaxation of a clean slab (80 atoms): 384 s on 16 vCPUs (AMD EPYC).", "search for sites and paths on the learned potential PET-MAD-S v1.6.0 (81 atoms): 138 s on 8 vCPUs (Intel Xeon).", "r²SCAN+rVV10 single points that steer the search in the DFT code, 4 runs (81 atoms): 114 to 605 s each on 16 vCPUs (AMD EPYC, Intel Xeon).", "search for sites and paths on the learned potential PET-OMat-S v1.0.0, corrected to the DFT points so far, 3 runs (81 atoms): 134 to 390 s each on 8 vCPUs (AMD EPYC).", "r²SCAN+rVV10 points that settle a minimum, and its search for lower states, in the DFT code, 3 runs (81 atoms): 542 to 4,139 s each on 16 vCPUs (AMD EPYC, Intel Xeon).", "r²SCAN+rVV10 points that settle a saddle, and its search for lower states, in the DFT code, 2 runs (81 atoms): 1,725 to 2,306 s each on 16 vCPUs (Intel Xeon).", "r²SCAN+rVV10 single point of a clean slab, with the search for lower states, in the DFT code (80 atoms): 401 s on 16 vCPUs (AMD EPYC).", "r²SCAN+rVV10 states of a free atom in the DFT code (1 atoms): 146 s on 8 vCPUs (AMD EPYC).", "r²SCAN+rVV10 single points for the adatom's vibrations in the DFT code, 2 runs (81 atoms): 1,693 to 2,660 s each on 16 vCPUs (Intel Xeon).", "PBEsol relaxation of a bulk metal in the DFT code (1 atoms): 7 s on 8 vCPUs (AMD EPYC).", "PBEsol relaxation of a clean slab, 2 runs (80 atoms): 16 to 204 s each on 16 vCPUs (AMD EPYC).", "PBEsol single point of a clean slab, with the search for lower states, in the DFT code (80 atoms): 272 s on 16 vCPUs (AMD EPYC).", "PBEsol states of a free atom in the DFT code (1 atoms): 24 s on 8 vCPUs (AMD EPYC).", "PBEsol points that settle a minimum, and its search for lower states, in the DFT code (81 atoms): 1,070 s on 16 vCPUs (Intel Xeon).", "PBEsol points that settle a saddle, and its search for lower states, in the DFT code, 2 runs (81 atoms): 404 to 601 s each on 16 vCPUs (AMD EPYC).", "RPBE relaxation of a bulk metal in the DFT code (1 atoms): 6 s on 8 vCPUs (AMD EPYC).", "RPBE relaxation of a clean slab, 2 runs (80 atoms): 18 to 228 s each on 16 vCPUs (AMD EPYC).", "RPBE single point of a clean slab, with the search for lower states, in the DFT code (80 atoms): 239 s on 16 vCPUs (AMD EPYC).", "RPBE states of a free atom in the DFT code (1 atoms): 65 s on 8 vCPUs (AMD EPYC).", "RPBE points that settle a minimum, and its search for lower states, in the DFT code (81 atoms): 1,171 s on 16 vCPUs (AMD EPYC).", "RPBE points that settle a saddle, and its search for lower states, in the DFT code, 2 runs (81 atoms): 540 to 1,605 s each on 16 vCPUs (AMD EPYC, Intel Xeon)."]}